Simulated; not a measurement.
{"formula": "Ba3Ga4O9", "space_group": "P-1", "property": "dielectric response", "method": {"name": "r²SCAN perturbation theory, at 0 K", "program": "dft", "known_error": "In our tests against measurements, in r²SCAN, electronic permittivities of main-group and closed-shell compounds were typically 4% too high (65 crystals), and static ones under 20 were 4% off (85, mostly measured at room temperature)."}, "notes": ["The indices and the reflectance, at normal incidence, hold well below the gap and above the vibrations, and the polarisability is by Clausius and Mossotti's relation. A single permittivity is a mean over directions, and the single index and the reflectance follow from the mean electronic permittivity. The principal indices are listed lowest first, and the birefringence is their spread.", "Tensors have x along a and y in the plane of a and b, and a Born tensor is that of the atom at its site's listed position, with a row for each direction of the field. An element's sites are numbered in the structure's order.", "The listed frequencies are harmonic, at Γ and transverse, with each degenerate set given once. Stability away from Γ wasn't calculated.", "The remaining notes are on the crystal's structure and ground state.", "The gap in r²SCAN is typically 20 to 30% too narrow, by our tests."], "values": {"static_permittivity": 10.2, "electronic_permittivity": 3.23, "ionic_permittivity": 6.97, "refractive_index": 1.8, "principal_refractive_indices": [1.791, 1.796, 1.809], "birefringence": 0.018, "reflectance_below_the_gap": 0.081, "electronic_polarisability_Å3_per_formula_unit": 27.3, "static_permittivity_tensor": [[10.8, 0.55, 0.3], [0.55, 9.96, 0.46], [0.3, 0.46, 9.86]], "electronic_permittivity_tensor": [[3.22, 0.01, -0.02], [0.01, 3.24, -0.02], [-0.02, -0.02, 3.25]], "born_charges_e": [{"site": "Ba1", "mean": 2.66, "tensor": [[2.85, -0.14, -0.17], [-0.07, 2.73, 0.07], [-0.2, 0.09, 2.39]]}, {"site": "Ba2", "mean": 2.61, "tensor": [[2.67, -0.01, -0.06], [-0.01, 2.66, 0.01], [-0.05, 0.01, 2.5]]}, {"site": "Ba3", "mean": 2.62, "tensor": [[2.64, 0.23, -0.13], [0.19, 2.31, -0.02], [-0.03, -0.07, 2.92]]}, {"site": "Ga1", "mean": 2.59, "tensor": [[2.56, -0.09, 0.17], [-0.01, 2.43, -0.1], [-0.07, -0.02, 2.78]]}, {"site": "Ga2", "mean": 2.63, "tensor": [[2.44, 0.01, 0.18], [-0.06, 2.87, 0.17], [0.09, -0.13, 2.59]]}, {"site": "Ga3", "mean": 2.64, "tensor": [[2.51, 0.02, -0.01], [0.05, 2.73, -0.43], [0.15, -0.22, 2.68]]}, {"site": "Ga4", "mean": 2.55, "tensor": [[2.35, 0.08, -0.05], [-0.01, 2.6, 0.07], [0.03, 0.08, 2.69]]}, {"site": "O1", "mean": -2.13, "tensor": [[-2.42, 0.16, 0.23], [0.18, -1.85, 0.14], [0.28, 0.09, -2.14]]}, {"site": "O2", "mean": -2.02, "tensor": [[-1.62, 0.44, -0.17], [0.38, -1.83, 0.07], [-0.15, 0.17, -2.61]]}, {"site": "O3", "mean": -1.98, "tensor": [[-2.21, 0.05, 0.15], [0.05, -2.31, 0.18], [0.12, 0.17, -1.41]]}, {"site": "O4", "mean": -2.0, "tensor": [[-1.98, -0.16, 0.15], [-0.1, -2.31, 0.35], [0.09, 0.31, -1.71]]}, {"site": "O5", "mean": -2.04, "tensor": [[-1.85, -0.35, -0.27], [-0.35, -1.97, -0.31], [-0.3, -0.25, -2.31]]}, {"site": "O6", "mean": -2.09, "tensor": [[-2.06, -0.14, 0.21], [-0.11, -2.15, -0.05], [0.22, -0.05, -2.06]]}, {"site": "O7", "mean": -1.99, "tensor": [[-1.91, 0.19, 0.11], [0.21, -2.32, -0.2], [0.13, -0.21, -1.74]]}, {"site": "O8", "mean": -2.03, "tensor": [[-2.01, -0.1, -0.35], [-0.11, -1.63, 0.06], [-0.41, 0.01, -2.45]]}, {"site": "O9", "mean": -2.02, "tensor": [[-1.96, -0.2, 0.01], [-0.24, -1.97, -0.01], [0.09, 0.01, -2.13]]}], "infrared_active_frequencies_cm-1": [58, 68, 72, 85, 89, 102, 104, 114, 120, 142, 146, 158, 167, 174, 192, 200, 204, 214, 219, 233, 249, 261, 264, 270, 286, 291, 320, 333, 368, 441, 449, 472, 481, 498, 501, 539, 577, 624, 631, 650, 660, 708, 715, 743, 753], "permittivity_that_each_adds": [0.66, 0.19, 0.43, 0.22, 0.2, 0.34, 0.19, 0.1, 0.57, 0.35, 0.16, 0.05, 0.22, 0.0, 0.15, 0.06, 0.13, 0.03, 0.06, 0.07, 0.09, 0.25, 0.07, 0.19, 0.44, 0.26, 0.0, 0.29, 0.11, 0.05, 0.08, 0.18, 0.07, 0.09, 0.07, 0.09, 0.06, 0.13, 0.04, 0.06, 0.11, 0.01, 0.02, 0.01, 0.01], "other_optical_frequencies_cm-1": [45, 59, 62, 73, 78, 82, 89, 99, 102, 106, 111, 117, 133, 144, 156, 158, 172, 179, 186, 188, 202, 223, 233, 242, 261, 269, 277, 294, 306, 324, 363, 379, 441, 455, 473, 488, 509, 520, 537, 577, 624, 626, 653, 659, 664, 707, 746, 752], "highest_polar_longitudinal_frequency_cm-1": 760}, "structure": {"cell": {"a": 7.036, "b": 8.292, "c": 9.959, "alpha": 85.29, "beta": 73.96, "gamma": 73.74}, "sites": [["Ba", "2i", 0.053, 0.0558, 0.1884], ["Ba", "2i", 0.1789, 0.5629, 0.1584], ["Ba", "2i", 0.2962, 0.2181, 0.4654], ["Ga", "2i", 0.2592, 0.7321, 0.433], ["Ga", "2i", 0.3325, 0.5581, 0.7288], ["Ga", "2i", 0.407, 0.1803, 0.8032], ["Ga", "2i", 0.4356, 0.8171, 0.9127], ["O", "2i", 0.0348, 0.7996, 0.3651], ["O", "2i", 0.1925, 0.7173, 0.6246], ["O", "2i", 0.2211, 0.3786, 0.7754], ["O", "2i", 0.2638, 0.0286, 0.8887], ["O", "2i", 0.2846, 0.6718, 0.8927], ["O", "2i", 0.3048, 0.235, 0.1973], ["O", "2i", 0.3912, 0.5146, 0.361], ["O", "2i", 0.4122, 0.7927, 0.1027], ["O", "2i", 0.428, 0.8799, 0.3788]], "relaxed_in": "r²SCAN", "starting_structure": "a calculated one from the Materials Project"}, "ground_state": {"method": "r²SCAN", "program": "dft", "energy_above_hull_meV_per_atom": 0, "magnetic_order": "none"}, "notes_on_the_results": {"notes": ["Of the 6.97 that the ions add to the mean permittivity, 0.66 comes from the vibration at 58 cm⁻¹ (kinetic energy 60% Ba, 30% O and 11% Ga) and 0.57 from that at 120 cm⁻¹ (61% Ba, 20% O and 19% Ga). The polar vibrations' mean frequency, weighted by what each adds and taken over inverse squares, is 113 cm⁻¹.", "The lowest optical vibration's kinetic energy is 56% Ba, 22% O and 22% Ga, and the highest one's 94% O.", "The structure's symmetry forbids piezoelectricity."]}, "run_times": {"this_property": ["r²SCAN DFPT Γ-point phonons, permittivity and Born charges with their ground state (32 atoms, 18 k-points, further k-points of its own for the field's response): 2.7 min on 16 vCPUs (AMD EPYC)."]}}